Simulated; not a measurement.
{"formula": "Sc3C2", "space_group": "R-3c", "property": "orbital make-up of the electronic states", "method": {"name": "r²SCAN, with Löwdin's projections of the states", "program": "our DFT code", "known_error": "In our tests on 61 crystals, our DFT code and VASP agreed within 0.05 eV on a centre and 1 point on a share nine times in ten, but another choice of orbitals often changes a share by 10 to 60% of itself, and typically moves a centre by 0.1 eV, or by 0.3 for an early metal's d and 0.7 for a metal's p."}, "notes": ["Our DFT code projects the states on free atoms' orbitals, made orthogonal by Löwdin's method, and our own script averages over energy, so counts and shares are approximate.", "A shell's centre is the mean energy of the middle 80% of its filled states, over all its element's atoms, and its marks are the means around their 10% and 90% points. Its count includes its share of the bonds, so a formally empty shell has one too.", "Energies are from the Fermi level, and states are counted down to −17 eV. A shell may have gaps between its marks, so its centre is a mean and needn't be a level. Weight in a distant band can pull a mark far out, and the centre too.", "Densities of states are of both spins, and are converged to about 5%, except beside narrow peaks and in dips. Those at the Fermi level are averaged over about 0.1 eV, so beside a steep edge they take in its tail.", "The rest of the states lies in shells that aren't named, such as most elements' outer s, or in no orbital, as between the atoms. Most metals' empty p shells aren't projected on, so their neighbours' counts and shares take in part of that weight.", "The d shell of Sc is wide enough to take in part of the neighbours' states, so its weight in the filled states and at the Fermi level can be too high."], "caution": "The crystal's structure or ground state is in some doubt; see the notes after the results.", "values": {"filled_shells": {"Sc 3d": {"electrons_per_atom": 1.7, "centre_eV": null, "lower_mark_eV": null, "upper_mark_eV": -0.5}, "C 2p": {"electrons_per_atom": 3.5, "centre_eV": -2.48, "lower_mark_eV": -3.8, "upper_mark_eV": -1.5}}, "states_at_the_fermi_level_per_eV_per_atom": 0.6, "mean_states_per_eV_per_atom_in_ranges_from_the_fermi_level": {"−1.5 to 0 eV": 0.28, "−0.3 to 0 eV": 0.36, "0 to 0.3 eV": 0.65, "0 to 1.5 eV": 0.67}, "shares_at_the_fermi_level_percent": {"Sc 3d": 78, "C 2p": 10, "the rest": 12}, "states_at_the_fermi_level_per_eV_per_atom_of_its_element": {"Sc 3d": 0.78, "C 2p": 0.14}}, "structure": {"cell": {"a": 5.719, "c": 16.168}, "sites": [["Sc", "18e", 0.3105, 0, 0.25], ["C", "12c", 0, 0, 0.1544]], "relaxed_in": "r²SCAN", "starting_structure": "a calculated one from the Alexandria database"}, "ground_state": {"method": "r²SCAN", "program": "our DFT code", "energy_above_hull_meV_per_atom": 74, "magnetic_order": "ferromagnetic", "kind_of_order_is_decided_in_this_method": false}, "notes_on_the_results": {"notes": ["Part of Sc 3d lies far down, among the s bands, which pull its lower mark down to −7.5 eV, and can pull its centre too, which comes out at −2.51 eV, so neither is given as a value.", "Within 1.5 eV of the Fermi level the density of states, per eV and atom and averaged over about 0.1 eV, is highest (0.87) at +0.45 eV. It stays above half of that from −0.13 to +1.43 eV. Unaveraged, it is under 0.002, as in a gap or a very light band, from about −1.09 to −0.89 eV.", "The remaining notes are on the crystal's structure and ground state.", "Another structure of this formula, one from Alexandria in space group P-3m1, lies 48 meV per atom below the crystal.", "The magnetic order is undecided, since the lowest states are too close to rank with confidence. DFT often gives a metal weak moments that the real one lacks, so this one's may not be real."]}, "run_times": {"this_property": ["Our DFT code, r²SCAN single point with density of states (10 atoms, 8×8×8 k-mesh, 14×14×14 k-mesh for the density of states, spin-polarised): 44 s on 16 vCPUs (AMD EPYC)."]}}